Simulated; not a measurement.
{"material": "amorphous SiO₂/largely crystalline HfO₂ with an oxide layer of 75% Gd and 25% Dy", "family": "dipole layers between amorphous silica and largely crystalline hafnia", "design": {"dopant": "Dy", "codopant": "Gd", "share": 75}, "added_cations_1e14_per_cm2": {"Dy": 1.81, "Gd": 5.44}, "method": "Learned potentials made this structure. NEP89 quenched the two films, and PET-MAD relaxed them, and then, with every mass set to 25 u, melted the middle of the stack at 5000 K, held it at 3200 K for 4.5 ps, cooled it to 1400 K in 9 ps and then to 100 K, and relaxed it. r²SCAN in VASP at 420 eV (PAW, Γ point, dipole correction) then relaxed it for up to 12 steps, towards 0.12 eV/Å. Atoms tagged 0 stayed where the potentials put them, and those tagged 2 moved as one body. A threshold shift is the vacuum step of a blank, which is the same stack with a layer of HfO₂, less this stack's. The learned potential is poor for open 4f shells, so it melted Y in place of Dy, and only the DFT relaxation tells the two apart. There Dy is trivalent, with its 4f electrons held in the core, so their levels are left out of the gap. The learned potential is poor for open 4f shells, so it melted Y in place of Gd, and only the DFT relaxation tells the two apart. There Gd is trivalent, with its 4f electrons held in the core, so their levels are left out of the gap. Our DFT code has no PAW file of Eu, Gd or Yb with 4f in the core, so VASP calculated these cells. The undoped ones are our DFT code's.", "check_against_measurements": "This method missed its check: for six elements, differences between mean shifts were 0.32 V off, where 0.25 was allowed and predicting no change gives 0.44. That supports a large change's direction, and not its size. The other quantities are unchecked. Measured with Dy alone, in other stacks: about −0.25 V from a 1 nm cap, of which an unknown share reached the interface (Van Elshocht et al., Journal of Vacuum Science and Technology B 27, 209, 2009). Measured with Gd alone, in other stacks: about −0.35 V from a cap of unknown dose, though +0.11 V without the gate's silicon overlayer (Caraveo-Frescas et al., Applied Physics Letters, 2012).", "limits": "There is no silicon channel, gate metal or fixed charge, and the layer was put at the interface by hand. The potentials have no explicit long-range electrostatics. PET-MAD's energies favour large dipoles more than r²SCAN's do, so it probably exaggerates differences between layers. The slab's free faces can set its gap. The melt's height is fixed by an assumed volume for each oxide, which the added thickness mostly repeats.", "note": "This is one small glass. Its step scatters from glass to glass by 0.6 to 1.2 V, depending on the layer, so only the mean of many is a prediction. A state's shares are of its weight inside VASP's PAW spheres, and another division would give other shares.", "caution": "Some of these results are doubtful; see the notes after them.", "zero_of_the_shifts": "The blank only adds HfO₂ to HfO₂, which should shift nothing, yet its vacuum step lies 0.26 ± 0.05 V from that of the stack with no layer, for an unknown cause. So the zero of these shifts is unsure by about that much, and those from the blank were mostly more negative than the measured ones.", "threshold_shift_of_all_cells_V": {"mean": -0.475, "standard_error": 0.069, "cells": 128, "mean_from_the_stack_with_no_layer": -0.21}, "r2SCAN": {"vacuum_step_hafnia_less_silica_eV": -0.3, "slab_gap_eV": 3.33, "highest_filled_state_shares": {"O": 0.93, "Si": 0.0, "Hf": 0.07, "Gd": 0.0, "Dy": 0.0}, "lowest_empty_state_shares": {"O": 0.57, "Si": 0.33, "Hf": 0.0, "Gd": 0.09, "Dy": 0.01}, "threshold_shift_V": -1.069, "largest_force_left_eV_per_angstrom": 0.063, "dopants": {"Dy": {"effective_coordination_number": 5.31, "oxygen_bond_angstrom": 2.222, "share_of_its_oxygens_on_Si": 0.92, "share_of_its_oxygens_on_Hf": 0.0}, "Gd": {"effective_coordination_number": 5.16, "oxygen_bond_angstrom": 2.276, "share_of_its_oxygens_on_Si": 0.68, "share_of_its_oxygens_on_Hf": 0.44}}, "Si_O_Si_bridges": 36, "oxygens_on_one_Si": 23, "O_O_bonds": 0}, "structure_from_the_learned_potentials": {"cell_angstrom": [10.5, 10.5, 29.0], "elements": "O O Si O O O O Si Si O O Si O O O Si O O Si Si Si O O Si O O O Si O O Si Si O O O O O Si Si O O O Si Si O O Si O O Si O O O O O O O O O Si O Si Si O O O O Si Si O O Si Hf O O O Hf Hf O O O Hf O Hf O Hf Hf O O Hf Hf O O O O Hf O O O O Hf Hf O Hf Hf O O O O O O O O O Hf Hf Hf Hf O O O O O Hf O O Hf O O O O Hf O O O Hf Hf O O O Hf O O O O Gd O O Gd O Gd O Gd Gd O O Gd O O O Dy Dy O O", "tags": "10001011101011000110110111110011001110110101000100010101111001010000100011221212111121222222212221121212211211221112122212211111111212221122122111111111111111111111", "positions_angstrom": [[0.698, 8.832, 14.243], [0.514, 7.755, 7.946], [7.578, 5.099, 5.984], [5.448, 2.96, 7.339], [3.79, 4.351, 14.418], [6.96, 9.418, 5.767], [8.902, 7.178, 14.61], [10.206, 3.922, 16.711], [3.066, 0.296, 9.452], [1.35, 4.02, 5.4], [3.378, 8.987, 16.864], [0.034, 3.964, 6.384], [3.141, 0.218, 10.987], [2.917, 7.573, 11.401], [3.249, 5.728, 5.63], [6.077, 6.374, 8.238], [7.47, 6.648, 5.411], [9.498, 6.35, 9.235], [0.84, 10.275, 15.018], [3.808, 7.034, 6.394], [4.275, 3.956, 11.206], [2.234, 0.566, 14.66], [5.039, 7.69, 5.566], [7.018, 8.792, 11.422], [0.184, 7.009, 11.875], [7.442, 9.875, 10.276], [7.588, 2.01, 9.928], [9.553, 1.368, 13.163], [6.71, 7.757, 7.671], [0.316, 5.029, 7.576], [7.838, 0.625, 9.244], [3.087, 5.722, 14.024], [4.504, 6.445, 7.768], [2.979, 3.756, 7.471], [7.902, 1.423, 13.298], [2.594, 6.589, 15.338], [8.499, 4.976, 11.227], [4.164, 3.02, 8.296], [8.27, 6.228, 10.269], [7.396, 9.274, 12.912], [4.05, 3.232, 5.148], [1.577, 6.012, 9.849], [5.555, 2.891, 5.732], [7.796, 7.352, 15.856], [9.461, 0.794, 8.578], [3.743, 1.508, 8.704], [9.966, 0.881, 7.049], [5.495, 8.171, 11.428], [0.534, 10.145, 6.736], [2.902, 4.169, 5.88], [2.411, 9.718, 8.476], [6.682, 6.222, 9.73], [6.595, 4.036, 5.22], [5.299, 3.053, 12.113], [0.008, 2.388, 6.772], [4.558, 5.554, 11.444], [8.145, 7.602, 11.208], [2.0, 5.596, 12.8], [4.259, 6.895, 13.574], [0.559, 6.25, 8.587], [9.084, 4.483, 5.819], [4.391, 7.09, 11.924], [1.488, 8.949, 7.39], [4.596, 3.816, 9.607], [8.576, 0.774, 6.239], [6.12, 1.372, 5.557], [6.996, 5.216, 7.52], [7.029, 0.372, 6.493], [1.638, 6.538, 11.446], [2.605, 8.134, 6.504], [6.599, 0.377, 8.118], [6.583, 7.89, 6.047], [1.733, 2.265, 18.76], [1.23, 7.438, 18.128], [6.641, 5.672, 23.844], [1.722, 0.424, 22.038], [4.61, 3.911, 19.686], [2.833, 9.171, 22.32], [9.609, 3.995, 15.261], [9.499, 3.923, 21.84], [6.181, 4.032, 18.056], [2.221, 5.607, 18.246], [8.361, 0.566, 18.075], [9.685, 3.869, 19.83], [4.199, 2.174, 23.809], [1.954, 9.286, 18.268], [0.246, 0.421, 23.426], [4.252, 0.425, 21.844], [9.447, 2.174, 23.8], [2.836, 2.174, 22.329], [8.083, 5.672, 22.316], [9.446, 5.677, 23.796], [6.642, 9.167, 23.845], [3.163, 2.187, 20.27], [1.39, 2.172, 23.852], [5.497, 0.419, 23.429], [4.249, 3.921, 21.845], [4.005, 6.706, 17.832], [0.758, 9.649, 16.529], [6.968, 3.92, 22.038], [4.732, 7.313, 19.709], [5.496, 7.419, 23.423], [7.349, 4.372, 13.582], [5.497, 3.92, 23.43], [8.085, 2.171, 22.322], [8.424, 5.483, 20.087], [5.756, 5.603, 19.981], [1.719, 3.922, 22.039], [5.75, 0.323, 17.924], [3.075, 9.134, 19.995], [9.496, 7.421, 21.833], [6.969, 0.421, 22.035], [0.986, 4.394, 19.278], [7.671, 8.946, 16.296], [6.992, 2.108, 18.066], [0.244, 3.922, 23.428], [4.444, 7.575, 15.881], [2.833, 5.674, 22.323], [1.388, 5.675, 23.846], [9.5, 0.426, 21.838], [6.31, 6.674, 15.742], [4.247, 7.42, 21.839], [6.642, 2.168, 23.849], [4.446, 0.435, 19.696], [8.262, 2.275, 20.057], [3.172, 5.755, 20.115], [9.504, 0.571, 19.76], [3.263, 3.774, 18.16], [0.75, 0.178, 18.962], [4.912, 1.395, 14.252], [5.606, 9.244, 19.889], [0.244, 7.422, 23.42], [8.353, 9.373, 20.062], [1.716, 7.422, 22.028], [4.199, 9.17, 23.795], [8.083, 9.171, 22.315], [7.347, 5.636, 18.453], [0.287, 2.188, 20.167], [6.967, 7.421, 22.027], [1.391, 9.169, 23.845], [7.134, 9.358, 18.451], [9.448, 9.173, 23.79], [4.197, 5.675, 23.8], [0.575, 2.623, 17.156], [6.466, 7.451, 18.42], [0.354, 7.367, 16.051], [10.062, 0.763, 14.657], [0.72, 5.231, 16.805], [6.924, 0.076, 14.713], [10.064, 0.207, 12.163], [5.82, 3.47, 14.632], [5.619, 2.125, 19.663], [4.033, 0.425, 16.083], [3.305, 1.627, 12.805], [9.843, 2.88, 12.661], [5.162, 9.276, 15.146], [9.36, 4.955, 13.407], [8.916, 3.938, 17.855], [3.094, 0.764, 18.119], [8.63, 6.633, 17.079], [7.531, 3.048, 11.73], [9.643, 8.68, 12.74], [2.857, 3.297, 11.54], [6.675, 2.004, 16.111]]}, "structure_after_r2SCAN": {"cell_angstrom": [10.5, 10.5, 29.0], "elements": "O O Si O O O O Si Si O O Si O O O Si O O Si Si Si O O Si O O O Si O O Si Si O O O O O Si Si O O O Si Si O O Si O O Si O O O O O O O O O Si O Si Si O O O O Si Si O O Si Hf O O O Hf Hf O O O Hf O Hf O Hf Hf O O Hf Hf O O O O Hf O O O O Hf Hf O Hf Hf O O O O O O O O O Hf Hf Hf Hf O O O O O Hf O O Hf O O O O Hf O O O Hf Hf O O O Hf O O O O Gd O O Gd O Gd O Gd Gd O O Gd O O O Dy Dy O O", "tags": "10001011101011000110110111110011001110110101000100010101111001010000100011221212111121222222212221121212211211221112122212211111111212221122122111111111111111111111", "positions_angstrom": [[0.806, 9.125, 14.136], [0.514, 7.755, 7.946], [7.578, 5.099, 5.984], [5.448, 2.96, 7.339], [3.837, 4.655, 14.369], [6.96, 9.418, 5.767], [9.013, 7.479, 14.446], [10.426, 4.243, 16.57], [3.071, 0.294, 9.45], [1.35, 4.02, 5.4], [3.448, 9.333, 16.672], [0.034, 3.964, 6.384], [3.16, 0.271, 10.986], [2.943, 7.773, 11.247], [3.249, 5.728, 5.63], [6.077, 6.374, 8.238], [7.47, 6.648, 5.411], [9.479, 6.425, 9.144], [0.919, 10.567, 14.921], [3.808, 7.034, 6.394], [4.307, 4.159, 11.132], [2.295, 0.888, 14.566], [5.039, 7.69, 5.566], [7.083, 8.916, 11.395], [0.23, 7.245, 11.743], [7.548, 9.982, 10.265], [7.566, 2.127, 9.824], [9.678, 1.591, 12.979], [6.71, 7.757, 7.671], [0.316, 5.029, 7.576], [7.853, 0.712, 9.22], [3.142, 6.02, 13.973], [4.504, 6.445, 7.768], [2.979, 3.756, 7.471], [8.024, 1.613, 13.05], [2.711, 6.935, 15.268], [8.626, 5.076, 11.11], [4.164, 3.02, 8.296], [8.289, 6.336, 10.214], [7.478, 9.43, 12.862], [4.05, 3.232, 5.148], [1.587, 6.05, 9.836], [5.555, 2.891, 5.732], [7.927, 7.668, 15.694], [9.461, 0.794, 8.578], [3.743, 1.508, 8.704], [9.966, 0.881, 7.049], [5.54, 8.359, 11.31], [0.534, 10.145, 6.736], [2.902, 4.169, 5.88], [2.411, 9.718, 8.476], [6.692, 6.251, 9.724], [6.595, 4.036, 5.22], [5.381, 3.34, 12.04], [0.008, 2.388, 6.772], [4.544, 5.768, 11.295], [8.165, 7.69, 11.166], [2.029, 5.874, 12.771], [4.31, 7.155, 13.436], [0.559, 6.25, 8.587], [9.084, 4.483, 5.819], [4.416, 7.3, 11.789], [1.488, 8.949, 7.39], [4.614, 3.898, 9.548], [8.576, 0.774, 6.239], [6.12, 1.372, 5.557], [6.996, 5.216, 7.52], [7.029, 0.372, 6.493], [1.681, 6.724, 11.368], [2.605, 8.134, 6.504], [6.599, 0.377, 8.118], [6.583, 7.89, 6.047], [1.953, 2.656, 18.625], [1.414, 7.792, 18.041], [6.891, 6.101, 23.651], [1.972, 0.853, 21.845], [4.83, 4.307, 19.512], [3.083, 9.6, 22.127], [9.847, 4.288, 15.113], [9.749, 4.351, 21.647], [6.386, 4.415, 17.89], [2.425, 5.99, 18.105], [8.542, 0.957, 17.903], [9.903, 4.278, 19.656], [4.449, 2.603, 23.616], [2.116, 9.645, 18.145], [0.497, 0.85, 23.232], [4.502, 0.854, 21.651], [9.698, 2.603, 23.607], [3.086, 2.603, 22.136], [8.333, 6.1, 22.123], [9.696, 6.106, 23.603], [6.893, 9.596, 23.652], [3.4, 2.612, 20.091], [1.64, 2.601, 23.659], [5.748, 0.847, 23.236], [4.5, 4.35, 21.652], [4.213, 7.116, 17.683], [0.849, 9.987, 16.444], [7.218, 4.348, 21.844], [4.958, 7.721, 19.557], [5.746, 7.848, 23.23], [7.489, 4.613, 13.455], [5.747, 4.349, 23.237], [8.335, 2.6, 22.129], [8.653, 5.89, 19.904], [5.968, 5.997, 19.807], [1.969, 4.351, 21.846], [5.937, 0.685, 17.763], [3.315, 9.526, 19.817], [9.747, 7.85, 21.64], [7.219, 0.849, 21.842], [1.213, 4.787, 19.139], [7.876, 9.257, 16.173], [7.189, 2.495, 17.912], [0.494, 4.351, 23.235], [4.563, 7.915, 15.768], [3.083, 6.102, 22.13], [1.639, 6.103, 23.653], [9.751, 0.854, 21.644], [6.434, 7.015, 15.59], [4.497, 7.848, 21.646], [6.892, 2.597, 23.656], [4.66, 0.821, 19.528], [8.476, 2.693, 19.884], [3.404, 6.161, 19.939], [9.7, 0.987, 19.581], [3.477, 4.175, 17.999], [0.946, 0.536, 18.86], [5.062, 1.677, 14.11], [5.83, 9.645, 19.732], [0.494, 7.85, 23.227], [8.57, 9.787, 19.891], [1.966, 7.851, 21.835], [4.449, 9.599, 23.602], [8.333, 9.6, 22.122], [7.53, 6.016, 18.315], [0.482, 2.594, 19.974], [7.217, 7.85, 21.834], [1.641, 9.598, 23.652], [7.336, 9.744, 18.307], [9.698, 9.601, 23.597], [4.448, 6.103, 23.607], [0.817, 2.957, 17.012], [6.68, 7.842, 18.276], [0.444, 7.683, 15.973], [10.097, 0.986, 14.506], [0.914, 5.565, 16.696], [7.114, 0.406, 14.647], [10.222, 0.421, 12.01], [5.903, 3.813, 14.531], [5.826, 2.512, 19.475], [4.185, 0.774, 15.968], [3.374, 1.788, 12.72], [9.976, 3.103, 12.522], [5.339, 9.59, 15.07], [9.524, 5.215, 13.242], [9.132, 4.273, 17.698], [3.268, 1.124, 18.006], [8.784, 6.938, 16.904], [7.586, 3.242, 11.61], [9.741, 8.922, 12.648], [2.894, 3.513, 11.504], [6.834, 2.363, 15.972]]}, "notes_on_the_results": {"known_limit": "Where our DFT code holds a lanthanide's 4f shell in the core, it uses pslibrary's PAW files with an added f projector. That projector was set by agreement with VASP, so a repeat in VASP isn't wholly independent. "}, "run_times": ["melt and quench of 2 cells with the learned potential PET-MAD, 64 runs (164 atoms): 1,963 to 4,196 s each on 4 vCPUs (AMD EPYC, Intel Xeon).", "r²SCAN relaxation in VASP, 128 runs (164 atoms): 984 to 3,728 s each on 16 vCPUs (AMD EPYC, Intel Xeon).", "HSE06 single point in VASP, 4 runs (164 atoms): 1,331 to 1,927 s each on 16 vCPUs (AMD EPYC, Intel Xeon)."]}